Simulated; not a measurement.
{"formula": "SrLaMg4", "space_group": "F-43m", "property": "relaxed structure and formation energy", "method": {"name": "r²SCAN", "program": "dft", "known_error": "On alloys and other crystals with few anions or none in our tests, it missed measured formation enthalpies by 0.05 eV per atom and volumes by 1.5% on average. Its competing phases and elements may have used any of our builds. Put on one zero, their energies agreed within 0.13 meV per atom in nine of ten, but about one magnetic run in fifty ended in another state."}, "notes": ["A learned potential took the relaxation's first steps, and DFT finished it. No distortion of lower symmetry was looked for, except any that an order of spins or orbitals brings, so the crystal may be unstable against one.", "The hull is built from a list of measured and predicted phases of these elements, in the same method. Most of those were relaxed by a learned potential and then loosely by DFT, which in a few left the potential's cell as it was.", "The states at the Fermi level are averaged over about 0.1 eV.", "The formation energy is relative to fcc Sr (ferromagnetic in r²SCAN, unlike the real metal; the moments lower that metal by about 8 meV per Sr atom), double hcp La and hcp Mg.", "Our list of phases has no other structure of this formula, so none was compared."], "structure": {"cell": {"a": 8.936}, "sites": [["Sr", "4a", 0, 0, 0], ["La", "4c", 0.25, 0.25, 0.25], ["Mg", "16e", 0.6236, 0.6236, 0.6236]], "relaxed_in": "r²SCAN", "before_relaxation": {"source": "a calculated one from the Alexandria database", "space_group": "F-43m", "cell": {"a": 8.931}, "sites": [["Sr", "4a", 0, 0, 0], ["La", "4c", 0.25, 0.25, 0.25], ["Mg", "16e", 0.6237, 0.6237, 0.6237]]}}, "values": {"formation_energy_eV_per_atom": -0.114, "energy_above_hull_meV_per_atom": 17, "cohesive_energy_eV_per_atom": 2.21, "band_gap_eV": 0.0, "states_at_fermi_level_per_eV_per_atom": 0.6, "unenhanced_sommerfeld_coefficient_mJ_per_K2_per_mol_of_atoms": 1.42, "density_g_per_cm3": 3.01, "volume_Å3_per_atom": 29.73, "magnetic_order": "none", "dimensions_of_bonding": 3, "is_polar": false, "nearest_neighbours_Å": {"Mg–Mg": 3.12, "La–Mg": 3.7, "Sr–Mg": 3.71}, "neighbours": {"Sr": "12 Mg at 3.71 Å and 4 La at 3.87 Å", "La": "12 Mg at 3.70 Å and 4 Sr at 3.87 Å", "Mg": "6 Mg (3 at 3.12 and 3 at 3.19 Å), 3 La at 3.70 Å and 3 Sr at 3.71 Å [icosahedron]"}, "lowest_mixture_of_other_formulas": [{"formula": "LaMg2", "space_group": "Fd-3m", "share_of_atoms": 0.5, "formation_energy_eV_per_atom": -0.15, "structure_is_from": "the Materials Project"}, {"formula": "SrMg2", "space_group": "P6_3/mmc", "share_of_atoms": 0.5, "formation_energy_eV_per_atom": -0.111, "structure_is_from": "the Materials Project"}], "energy_above_that_mixture_meV_per_atom": 17}, "notes_on_the_results": {"notes": ["The relaxed crystal is itself among the listed phases, one from Alexandria.", "No lower state came from starting with parallel or opposed spins."]}, "run_times": {"relaxation_and_ground_state": ["The learned potential PET-MAD, first guess at the structure, which DFT may not use (6 atoms): 11 s on 4 vCPUs (AMD EPYC).", "r²SCAN single point, 7 runs: from 6 s (6 atoms, 6×6×6 k-mesh, light settings) to 21 s (12 atoms, 108 k-points, spin-polarised, light settings) on 4 vCPUs (AMD EPYC), summing to 86 s.", "r²SCAN relaxation (6 atoms, 6×6×6 k-mesh, 4 steps): 9 s on 4 vCPUs (AMD EPYC).", "r²SCAN single point with band energies (6 atoms, 7×7×7 k-mesh, bands at 68 k-points): 16 s on 4 vCPUs (AMD EPYC).", "Together these used 8.1 vCPU-minutes."]}}